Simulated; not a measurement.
{"title": "On α-AlF₃(01-12) at its fivefold site, one Al atom takes 1 Br in exchange for the surface's halide", "sort": "ligand exchange", "process": "A model of a step in thermal atomic layer etching. Materials and reagents are varied systematically, so this pair needn't be a known or workable etch.", "surface": "α-AlF₃(01-12) at its fivefold site. The reacting atom is one of the top Al atoms, chosen for its low coordination. It starts with 5 F as neighbours, of which no F is terminal.", "notation": "Each energy is that of its equation's right side less the left, so it's negative where energy is released. What isn't in square brackets is a gas.", "series": [{"series": "On fluorides and fluorinated surfaces, a metal atom takes 1 Br in exchange for the surface's halide", "what_changes": "the surface", "here": "α-AlF₃(01-12) at its fivefold site"}, {"series": "On surfaces of AlF₃, a metal atom takes 1 Br in exchange for the surface's halide", "what_changes": "the face or the site", "here": "α-AlF₃(01-12) at its fivefold site"}, {"series": "On the fivefold site of the (01-12) face of a trifluoride of corner-sharing octahedra, a metal atom takes 1 Br in exchange for the surface's halide", "what_changes": "the compound", "here": "AlF₃"}, {"series": "On α-AlF₃(01-12) at its fivefold site, one Al atom takes 1 of an anionic ligand in exchange for the surface's halide", "what_changes": "the ligand", "here": "Br"}, {"series": "On α-AlF₃(01-12) at its fivefold site, one Al atom takes one Br after another", "what_changes": "their number", "here": 1}], "method": {"slab": "The slab was cut from the crystal, at r²SCAN+rVV10's lattice, as a stoichiometric and nonpolar one whose ending the learned potential PET-MAD chose. Both its sides were relaxed in r²SCAN+rVV10 before its lowest atoms were held. For this record DFT relaxed all but the 56 held atoms of the slab's 192 (Al₄₈F₁₄₄), in a periodic cell of 13.87 by 13.87 Å at 88° (1.92 nm²) that is 30 Å high.", "dft": "Plane-wave PAW DFT in our DFT code, with a cutoff of 570 eV (around which the plane waves fade out), the Γ point alone, Gaussian smearing of 0.02 eV and a dipole correction. Each gas is one molecule in a box, at the same cutoff. Structures were converged on r²SCAN+rVV10's own forces, to 0.03 eV/Å unless a doubt says otherwise, by our optimiser, in which a learned potential only chooses the next point. Each energy is then a single point with a search for lower electronic states, magnetic ones included. The values in HSE06-D3(BJ), rev-vdW-DF2, RPBE and ωB97M-V are such single points on r²SCAN+rVV10's structures, and not those methods' own minima or saddles. RPBE has no dispersion term, so can put a state that dispersion binds, as it does a large adsorbed molecule, far too high.", "search": "Each changed surface was searched with the potential PET-MAD-S 1.6, learned from r²SCAN without spin, with D3(BJ) added, in 240 to 576 relaxations from random starts, short hot dynamics, ligands placed anew and hops of anions. Only forms in which every ligand is whole and bonded to the reacting atom, and no other metal atom has moved by over 1.6 Å, were counted. Those counts include a deeper search, from new starts and with more moves of anions, for the surface without its Al atom and 3 F. The vacancy was also searched without the limit on moves. More starts were then made from these states' forms and their relatives' (with other ligands, or more or fewer, on this slab or a like one), and most were first relaxed and ranked with a second learned potential. Such a start led DFT to the given form of [the surface without its Al atom and 3 F, with its other metal atoms free to change sites]. This record's counts and times leave out that ranking, and the starts that weren't kept. Molecules' shapes and spins were searched with the learned potential OrbMol-v2. DFT relaxed the lowest one or few of each, and its own lowest is given. A lower form may exist.", "crystal": "The bulk crystal is AlF₃ in the space group R-3c, relaxed in r²SCAN+rVV10, with a 5×5×5 mesh of k-points."}, "known_errors": ["This sort missed our check against the temperatures at which chlorosilanes and TiCl₄ begin to etch fluoride powders, which tests only an order. Over 17 cases, the energy of an atom's whole removal from one flat face in r²SCAN+rVV10 put 28 of 38 like pairs (74%) in the measured order, where the mark was 75% and chance gives 50%. Those cases rest on seven slabs, and no other ligand or sort of surface was tested.", "A search with twice the effort and another seed led DFT to a form of one of the changed surfaces over 0.1 eV lower in 11 of 46 repeated cases (by up to 1.33 eV). Those repeats were made without any deeper search. On halides, slabs with 1.5 to 2.1 times the atoms changed 12 cases' energies by 0.076 eV on average (2.1% of their mean size), and by at most 0.22. VASP, on the same structures and where it found the same total moments, changed 26 cases' energies by 0.035 eV on average (1.3% of their mean size), and by at most 0.18. A finer k-mesh changed 24 cases' energies by 0.007 eV on average (0.2% of their mean size), and by at most 0.08.", "With two or more ligands on the atom, one search alone can miss a far lower form. ", "Molecules and crystals passed our check of the changes between like cases, against measured or tabulated enthalpies, which include the vibrations that these energies lack. r²SCAN+rVV10's mean errors, with their shares of the enthalpies' mean size, were 0.17 eV (5%) for 19 sublimations of halides, 0.10 eV (9%) for 13 gaseous dimers and adducts, 0.31 eV (33%) for 9 gas reactions that each exchange two to four F for Cl (half of it from InF₃ alone) and 0.33 eV (35%) for 4 reactions that form gaseous acetylacetonates. In the first two groups its values mostly lie above the enthalpies. On r²SCAN+rVV10's structures the four shares were 4, 8, 50 and 52% in HSE06-D3(BJ); 11, 10, 39 and 46% in rev-vdW-DF2; 43, 42, 41 and 53% in RPBE; 4, 5, 35 and 24% in ωB97M-V.", "Energies are electronic ones, extrapolated to no smearing, with no zero-point, thermal or entropy terms and no spin–orbit coupling. They hold for this slab and coverage, and the slab's size wasn't varied for this case.", "These are differences between minima. No barrier was calculated, nor any decomposition of the ligands, and each gas is the one written molecule, though some would condense or form larger ones."], "values": [{"quantity": "energy to take up the last ligand from its acid", "definition": "[the starting surface] + HBr → [the surface with 1 Br on its Al atom and 1 F fewer] + HF", "eV": {"r²SCAN+rVV10": 1.05, "HSE06-D3(BJ)": 0.96, "rev-vdW-DF2": 1.02, "RPBE": 1.24, "ωB97M-V": 0.99}, "agreement": "The 4 methods with dispersion agree on the sign, and span 0.09 eV, or 9% of r²SCAN+rVV10's value. RPBE, without dispersion, has the same sign as r²SCAN+rVV10."}, {"quantity": "energy for the atom to leave with its ligands", "definition": "[the surface with 1 Br on its Al atom and 1 F fewer] → [the surface without its Al atom and 3 F] + AlF₂Br", "eV": {"r²SCAN+rVV10": 4.86, "HSE06-D3(BJ)": 4.41, "rev-vdW-DF2": 3.98, "RPBE": 2.19, "ωB97M-V": 4.68}, "agreement": "The 4 methods with dispersion agree on the sign, and span 0.88 eV, or 18% of r²SCAN+rVV10's value. RPBE, without dispersion, has the same sign as r²SCAN+rVV10."}, {"quantity": "energy for the atom to leave as its plain halide", "definition": "[the starting surface] → [the surface without its Al atom and 3 F] + AlF₃", "eV": {"r²SCAN+rVV10": 5.7, "HSE06-D3(BJ)": 5.23, "rev-vdW-DF2": 4.76, "RPBE": 3.24, "ωB97M-V": 5.46}, "agreement": "The 4 methods with dispersion agree on the sign, and span 0.94 eV, or 16% of r²SCAN+rVV10's value. RPBE, without dispersion, has the same sign as r²SCAN+rVV10."}, {"quantity": "energy of the whole removal from this site", "definition": "[the starting surface] + HBr → [the surface without its Al atom and 3 F] + AlF₂Br + HF", "eV": {"r²SCAN+rVV10": 5.91, "HSE06-D3(BJ)": 5.37, "rev-vdW-DF2": 5.0, "RPBE": 3.43, "ωB97M-V": 5.68}, "agreement": "The 4 methods with dispersion agree on the sign, and span 0.91 eV, or 15% of r²SCAN+rVV10's value. RPBE, without dispersion, has the same sign as r²SCAN+rVV10."}, {"quantity": "energy of the vacancy's healing", "definition": "[the surface without its Al atom and 3 F] → [the surface without its Al atom and 3 F, with its other metal atoms free to change sites]", "eV": {"r²SCAN+rVV10": -0.71, "HSE06-D3(BJ)": -0.54, "rev-vdW-DF2": -0.72, "RPBE": -0.78, "ωB97M-V": -0.74}, "agreement": "The 4 methods with dispersion agree on the sign, and span 0.20 eV, or 28% of r²SCAN+rVV10's value. RPBE, without dispersion, has the same sign as r²SCAN+rVV10."}, {"quantity": "energy of the whole removal from the bulk crystal", "definition": "[one Al atom's share of the bulk crystal] + HBr → AlF₂Br + HF", "eV": {"r²SCAN+rVV10": 3.65, "HSE06-D3(BJ)": 3.28, "rev-vdW-DF2": 3.07, "RPBE": 2.0, "ωB97M-V": 3.47}, "agreement": "The 4 methods with dispersion agree on the sign, and span 0.58 eV, or 16% of r²SCAN+rVV10's value. RPBE, without dispersion, has the same sign as r²SCAN+rVV10."}, {"quantity": "dimerisation energy of the product", "definition": "2 AlF₂Br → (AlF₂Br)₂", "eV": {"r²SCAN+rVV10": -2.16, "HSE06-D3(BJ)": -2.01, "rev-vdW-DF2": -1.84, "RPBE": -1.49, "ωB97M-V": -2.05}, "agreement": "The 4 methods with dispersion agree on the sign, and span 0.32 eV, or 15% of r²SCAN+rVV10's value. RPBE, without dispersion, has the same sign as r²SCAN+rVV10."}, {"quantity": "energy to take up the last ligand from another reagent", "definition": "[the starting surface] + SiBr₄ → [the surface with 1 Br on its Al atom and 1 F fewer] + SiFBr₃", "eV": {"r²SCAN+rVV10": 0.5, "HSE06-D3(BJ)": 0.55, "rev-vdW-DF2": 0.54, "RPBE": 0.78, "ωB97M-V": 0.46}, "agreement": "The 4 methods with dispersion agree on the sign, and span 0.09 eV, or 18% of r²SCAN+rVV10's value. RPBE, without dispersion, has the same sign as r²SCAN+rVV10."}, {"quantity": "energy of the whole removal from this site by that reagent", "definition": "[the starting surface] + SiBr₄ → [the surface without its Al atom and 3 F] + AlF₂Br + SiFBr₃", "eV": {"r²SCAN+rVV10": 5.36, "HSE06-D3(BJ)": 4.97, "rev-vdW-DF2": 4.52, "RPBE": 2.97, "ωB97M-V": 5.14}, "agreement": "The 4 methods with dispersion agree on the sign, and span 0.84 eV, or 16% of r²SCAN+rVV10's value. RPBE, without dispersion, has the same sign as r²SCAN+rVV10."}], "notes": ["In the search for the surface with 1 Br on its Al atom and 1 F fewer, the learned potential met a form 0.67 eV below its own lowest, in which a ligand was no longer bonded to the reacting atom, and which DFT didn't calculate. That form was passed over, so the state may be metastable.", "With 1 Br, 1 of the surface's own F has gone to a new site, and that state's energy includes this, on which the methods can differ much.", "The energies of leaving and removal are to the vacancy at the atom's own site. Adding the energy of healing gives them once its neighbours have moved."], "states": {"about": "All of these are r²SCAN+rVV10's, unless a key names another method. An atom's number is its place in the cell, and a bonded neighbour is any atom within about 1.3 times the sum of the covalent radii. A slab's gap and edges are those of the whole thin slab at its k-points, surface states and underside included, so they aren't the material's own. Where a molecule has no bound empty level, its LUMO is a state of its box. The dipole is the whole cell's, and is positive where its positive end is on top. Numbers differ from state to state. Positions are those of the reacting atom, its ligands and their bonded neighbours, or of the atoms around a vacancy, with the vacuum along +z.", "each": [{"state": "the starting surface", "formula": "Al₄₈F₁₄₄", "bonded_neighbours_Å": {"Al16": "F102 1.73, F103 1.75, F101 1.76, F100 1.76, F104 1.76"}, "bonds_that_tie_it_to_the_surface_Å": {"Al16": [1.73, 1.75, 1.76, 1.76, 1.76]}, "bader_charges_e": {"Al16": 2.66}, "gap_eV": {"r²SCAN+rVV10": 6.76, "HSE06-D3(BJ)": 8.2}, "band_edges_from_the_vacuum_eV": {"r²SCAN+rVV10": {"highest_filled": -10.18, "lowest_empty": -3.42}, "HSE06-D3(BJ)": {"highest_filled": -11.37, "lowest_empty": -3.17}}, "dipole_e_Å": 0.0, "positions_Å": "Al16 10.92 3.88 14.53; F100 12.66 4.09 14.42; F101 10.80 5.52 15.13; F102 10.51 4.20 12.88; F103 9.29 3.56 15.10; F104 11.20 2.14 14.41"}, {"state": "the surface with 1 Br on its Al atom and 1 F fewer", "formula": "Al₄₈BrF₁₄₃", "other_starts_relaxed_by_dft_lie_higher_by_eV": [0.08, 0.13], "bonded_neighbours_Å": {"Al16": "F103 1.75, F100 1.77, F102 1.81, F101 1.81, F104 1.82, Br192 2.75"}, "bonds_that_tie_it_to_the_surface_Å": {"Al16": [1.75, 1.77, 1.81, 1.81, 1.82]}, "ligands'_bonds_to_metal_atoms_Å": ["Br: Br192–Al16 2.75, Br192–Al18 2.45"], "rise_from_its_starting_place_Å": 0.1, "bader_charges_e": {"Al16": 2.64, "Br192": -0.75}, "gap_eV": {"r²SCAN+rVV10": 4.86, "HSE06-D3(BJ)": 5.67}, "band_edges_from_the_vacuum_eV": {"r²SCAN+rVV10": {"highest_filled": -8.27, "lowest_empty": -3.41}, "HSE06-D3(BJ)": {"highest_filled": -8.86, "lowest_empty": -3.2}}, "dipole_e_Å": 0.3, "positions_Å": "Al16 10.95 3.74 14.63; Al18 10.87 0.50 14.75; F100 12.69 4.04 14.48; F101 10.82 5.47 15.14; F102 10.58 4.21 12.92; F103 9.23 3.55 14.94; F104 11.26 2.08 13.95; Br192 10.96 1.95 16.72"}, {"state": "HBr", "formula": "HBr", "bonded_neighbours_Å": {"H1": "Br2 1.42"}, "bader_charges_e": {"H1": 0.13, "Br2": -0.13}}, {"state": "HF", "formula": "HF", "bonded_neighbours_Å": {"H1": "F2 0.92"}, "bader_charges_e": {"H1": 0.72, "F2": -0.72}}, {"state": "the surface without its Al atom and 3 F", "formula": "Al₄₇F₁₄₁", "other_starts_relaxed_by_dft_lie_higher_by_eV": [0.11, 0.18, 0.31], "bonded_neighbours_Å": {"F100": "Al14 1.70", "F101": "Al17 1.64", "Al35": "F176 1.64, F146 1.74, F91 1.78, F103 1.85, F141 1.87", "Al15": "F174 1.64, F98 1.77, F97 1.80, F99 1.82, F137 1.84", "Al17": "F101 1.64, F60 1.76, F114 1.81, F64 1.83, F102 1.83", "Al44": "F179 1.64, F171 1.72, F166 1.77, F167 1.85, F172 1.88", "F99": "Al43 1.78, Al15 1.82", "Al43": "F170 1.73, F168 1.75, F172 1.76, F169 1.77, F99 1.78"}, "gap_eV": {"r²SCAN+rVV10": 6.02, "HSE06-D3(BJ)": 7.42}, "dipole_e_Å": 0.46, "positions_Å": "Al15 11.12 7.30 14.75; Al17 10.87 0.34 14.80; Al35 7.53 3.87 14.70; Al43 14.56 7.33 14.50; Al44 14.53 3.80 14.86; F99 12.89 7.02 15.03; F100 10.51 4.28 12.85; F101 11.01 1.89 15.33"}, {"state": "AlF₂Br", "formula": "AlBrF₂", "bonded_neighbours_Å": {"Al1": "F2 1.63, F3 1.63, Br4 2.21"}, "bader_charges_e": {"Al1": 2.52, "F2": -0.87, "F3": -0.87, "Br4": -0.78}, "homo_lumo_gap_eV": {"r²SCAN+rVV10": 6.26, "HSE06-D3(BJ)": 6.83}, "positions_Å": "Al1 8.18 8.02 7.77; F2 8.98 8.34 6.39; F3 7.03 6.87 7.76; Br4 8.65 9.13 9.62"}, {"state": "AlF₃", "formula": "AlF₃", "bonded_neighbours_Å": {"Al1": "F4 1.63, F3 1.63, F2 1.63"}, "bader_charges_e": {"Al1": 2.6, "F4": -0.87}}, {"state": "the surface without its Al atom and 3 F, with its other metal atoms free to change sites", "formula": "Al₄₇F₁₄₁", "other_starts_relaxed_by_dft_lie_higher_by_eV": [0.34, 0.46, 0.76, 0.89], "bonded_neighbours_Å": {"Al44": "F101 1.77, F100 1.78, F99 1.81, F91 1.90, F102 1.93, F142 1.97", "F102": "Al17 1.89, Al44 1.93", "F99": "Al44 1.81, Al15 1.90", "F100": "Al44 1.78, Al14 1.80", "F101": "Al44 1.77, Al35 1.84", "Al35": "F177 1.63, F175 1.81, F104 1.82, F178 1.83, F101 1.84", "Al16": "F136 1.76, F149 1.78, F105 1.80, F178 1.82, F104 1.82, F103 1.83", "Al33": "F171 1.63, F148 1.77, F147 1.80, F172 1.81, F166 1.89"}, "gap_eV": {"r²SCAN+rVV10": 6.68, "HSE06-D3(BJ)": 8.1}, "dipole_e_Å": 0.27}, {"state": "(AlF₂Br)₂", "formula": "Al₂Br₂F₄", "bonded_neighbours_Å": {"Al1": "F2 1.63, F7 1.80, F3 1.80, Br4 2.21", "Al5": "F6 1.63, F7 1.80, F3 1.80, Br8 2.21"}, "bader_charges_e": {"Al1": 2.55, "Al5": 2.55, "F7": -0.9, "Br8": -0.78}}, {"state": "SiBr₄", "formula": "SiBr₄", "bonded_neighbours_Å": {"Si1": "Br4 2.19, Br3 2.19, Br5 2.19, Br2 2.19"}, "bader_charges_e": {"Si1": 2.72, "Br5": -0.68}}, {"state": "SiFBr₃", "formula": "SiBr₃F", "bonded_neighbours_Å": {"Si1": "F2 1.58, Br3 2.18, Br4 2.18, Br5 2.18"}, "bader_charges_e": {"Si1": 2.94, "F2": -0.86, "Br5": -0.69}}]}, "run_times": ["r²SCAN+rVV10 relaxation in our DFT code, with the learned potential PET-MAD choosing the steps, 14 runs (188 to 192 atoms): 57 to 247 s each on 16 vCPUs (AMD EPYC, AMD EPYC 9755, Intel Xeon 6975P-C).", "r²SCAN+rVV10 single point in our DFT code, with a search for lower electronic states, 14 runs (188 to 192 atoms): 75 to 232 s each on 16 vCPUs (AMD EPYC, AMD EPYC 9755, Intel Xeon 6975P-C).", "search for low forms with the learned potential PET-MAD and D3(BJ), 3 runs (188 to 192 atoms): 4,120 to 7,490 s each on 16 vCPUs (AMD EPYC).", "search for low forms with the learned potential PET-MAD and D3(BJ), 3 runs (188 to 192 atoms): 2,976 to 3,801 s each on 32 vCPUs (AMD EPYC).", "rev-vdW-DF2 single point in our DFT code, with a search for lower electronic states, 4 runs (188 to 192 atoms): 57 to 162 s each on 16 vCPUs (AMD EPYC, AMD EPYC 9755).", "RPBE single point in our DFT code, with a search for lower electronic states, 4 runs (188 to 192 atoms): 40 to 109 s each on 16 vCPUs (AMD EPYC, AMD EPYC 9755).", "HSE06-D3(BJ) single point in our DFT code, with a search for lower electronic states, 3 runs (188 to 192 atoms): 16 to 24 s each on one H200.", "ωB97M-V single point in our DFT code, with a search for lower electronic states, 3 runs (188 to 192 atoms): 42 to 52 s each on one H200.", "search for a molecule's low forms with the learned potential OrbMol-v2, 7 runs (2 to 7 atoms): 9 to 21 s each on 8 vCPUs (AMD EPYC, Intel Xeon).", "r²SCAN+rVV10 relaxation of a molecule in our DFT code, with the learned potential OrbMol-v2 choosing the steps, 7 runs (2 to 8 atoms): 12 to 37 s each on 16 vCPUs (AMD EPYC, Intel Xeon).", "r²SCAN+rVV10 single point of a molecule in our DFT code, with a search for lower electronic states, 6 runs (2 to 5 atoms): 29 to 37 s each on 8 vCPUs (AMD EPYC).", "rev-vdW-DF2 single point of a molecule in our DFT code, with a search for lower electronic states, 6 runs (2 to 5 atoms): 18 to 25 s each on 8 vCPUs (AMD EPYC).", "RPBE single point of a molecule in our DFT code, with a search for lower electronic states, 6 runs (2 to 5 atoms): 9 to 25 s each on 8 vCPUs (AMD EPYC).", "HSE06-D3(BJ) single point of a molecule in our DFT code, with a search for lower electronic states, 4 runs (2 to 4 atoms): 19 to 49 s each on 8 vCPUs (AMD EPYC).", "ωB97M-V single point of a molecule in our DFT code, with a search for lower electronic states, 4 runs (2 to 4 atoms): 59 to 126 s each on 8 vCPUs (AMD EPYC).", "HSE06-D3(BJ) single point in our DFT code, with a search for lower electronic states (188 atoms): 29 s on one H100.", "ωB97M-V single point in our DFT code, with a search for lower electronic states (188 atoms): 46 s on one H100.", "r²SCAN+rVV10 single point of a molecule in our DFT code, with a search for lower electronic states (8 atoms): 65 s on 16 vCPUs (Intel Xeon).", "rev-vdW-DF2 single point of a molecule in our DFT code, with a search for lower electronic states (8 atoms): 24 s on 16 vCPUs (Intel Xeon).", "RPBE single point of a molecule in our DFT code, with a search for lower electronic states (8 atoms): 21 s on 16 vCPUs (Intel Xeon).", "HSE06-D3(BJ) single point of a molecule in our DFT code, with a search for lower electronic states, 3 runs (5 to 8 atoms): 9 to 11 s each on one H200.", "ωB97M-V single point of a molecule in our DFT code, with a search for lower electronic states, 2 runs (5 to 8 atoms): 13 to 17 s each on one H200.", "ωB97M-V single point of a molecule in our DFT code, with a search for lower electronic states (5 atoms): 17 s on one H100.", "r²SCAN+rVV10 single point of the bulk crystal in our DFT code, with a search for lower electronic states (8 atoms): 4 s on 16 vCPUs (AMD EPYC).", "rev-vdW-DF2 single point of the bulk crystal in our DFT code, with a search for lower electronic states (8 atoms): 4 s on 16 vCPUs (AMD EPYC).", "RPBE single point of the bulk crystal in our DFT code, with a search for lower electronic states (8 atoms): 3 s on 16 vCPUs (AMD EPYC).", "HSE06-D3(BJ) single point of the bulk crystal in our DFT code, with a search for lower electronic states (8 atoms): 42 s on 16 vCPUs (AMD EPYC).", "ωB97M-V single point of the bulk crystal in our DFT code, with a search for lower electronic states (8 atoms): 23 s on one H200."]}